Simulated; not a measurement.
{"formula": "La2PdCu", "space_group": "Amm2", "property": "Bader charges", "method": {"name": "r²SCAN, with Bader's analysis of the density", "program": "our DFT code", "known_error": "In our tests on over 100 crystals, our DFT code's and VASP's mean charges of an element differed by 0.01 e in the median, and by about 0.3 e at most, in perchlorates, where our DFT code's match a calculation with all the electrons."}, "notes": ["A Bader charge is not an oxidation state: in a salt it's usually smaller, and in an alloy it also counts how the atoms share the space.", "Our own script averages the atoms' charges, and gives any maximum of the density on a bond between two like atoms of a non-metal or metalloid to those atoms.", "Electrons between the atoms, as in an electride, count as an atom's unless the density has a maximum there."], "values": {"mean_charges_e": {"La": 1.28, "Pd": -1.47, "Cu": -1.08}, "mean_basin_volumes_Å3": {"La": 25.0, "Pd": 28.1, "Cu": 24.0}}, "structure": {"cell": {"a": 4.638, "b": 3.982, "c": 11.05}, "sites": [["La", "2a", 0, 0, 0], ["La", "2b", 0.5, 0, 0.2704], ["Pd", "2a", 0, 0, 0.7096], ["Cu", "2b", 0.5, 0, 0.56]], "relaxed_in": "r²SCAN", "starting_structure": "a calculated one from the Open Quantum Materials Database"}, "ground_state": {"method": "r²SCAN", "program": "our DFT code", "energy_above_hull_meV_per_atom": 16, "magnetic_order": "none"}, "run_times": {"this_property": ["Our DFT code, r²SCAN single point with Bader charges (4 atoms, 2,112 k-points): 64 s on 4 vCPUs (AMD EPYC)."]}}